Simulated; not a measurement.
{"formula": "SnS2", "space_group": "P-3m1", "property": "point defect", "of": {"defect": "S on Sn's site"}, "method": {"name": "r²SCAN+rVV10 supercell at one k-point, searched from several starting structures in PBEsol, corrected for its size, and set against HSE06's band edges, with the energies of the states that are stable or nearly so from a larger supercell of 108 atoms", "program": "VASP 6.6.1, with our DFT code for the band edges and the permittivity, and pydefect 0.10.1 for the correction", "known_error": "This sort of defect wasn't checked systematically, but donors' levels deeper than 0.1 eV were 0.4 eV from measured ones on average, and anion vacancies' 0.6 eV; formation energies were 0.5 eV off for Schottky and Frenkel pairs, nearly all in halides, and a like calculation of neutral oxygen vacancies was 0.8 eV off; those tests had no larger supercell."}, "notes": ["Charges from +2 to 0 were calculated, in a supercell of 54 atoms whose images lie 11.0 Å apart. There, at one mean-value k-point, away from Γ, VASP relaxed eight defect structures with PBEsol, and then, with r²SCAN+rVV10, the best at each charge that the defect held. A relaxation stops, often at its first step in the second functional, once it is predicted to gain under 4 meV more in the first or 8 meV in the second, and that gain is counted. One that runs out of steps may have up to 50 meV left. The size correction (after Kumagai and Oba) uses a static permittivity of 5.6 to 17.0 by axis.", "The remaining notes are on the crystal's structure and ground state.", "The gap in r²SCAN+rVV10 is typically 20 to 30% too narrow, by our tests."], "caution": "Some of these results are doubtful; see the notes after them.", "values": {"host_band_gap_eV": 2.32, "stable_charges": [1, 0], "further_charges_may_be_stable": true, "transition_levels": [{"charges": "+1/0", "above_valence_band_eV": 0.34, "below_conduction_band_eV": 1.98}], "formation_energy_with_fermi_level_at_valence_band_top_eV": {"+2": 2.16, "+1": 1.46, "0": 1.8}, "formation_energy_with_fermi_level_in_mid_gap_eV": 1.8, "growth_for_these_energies": {"favours_the_defect": "most", "chemical_potentials_from_elements_at_0_K_eV": {"S": 0.0, "Sn": -1.56}, "in_equilibrium_with": ["elemental S"]}, "opposite_growth": {"chemical_potentials_from_elements_at_0_K_eV": {"S": -0.52, "Sn": -0.53}, "in_equilibrium_with": ["solid Sn₂S₃ from the Materials Project"], "adds_to_formation_energy_eV": 1.55}, "unpaired_electrons": {"+1": 1, "0": 0}, "capture_of_a_carrier": {"charge_before": 1, "captures": "electron", "zero_phonon_line_eV": 1.98, "relaxation_energy_eV": 0.27, "mean_phonon_energy_meV": 33, "huang_rhys_factor": 8.3, "classical_barrier_to_nonradiative_capture_eV": 2.69, "emission_peak_if_radiative_eV": 1.71, "emission_width_at_300_K_eV": 0.3}}, "structure": {"cell": {"a": 3.661, "c": 5.965}, "sites": [["Sn", "1a", 0, 0, 0], ["S", "2d", "1/3", "2/3", 0.2455]], "relaxed_in": "r²SCAN+rVV10", "starting_structure": "a calculated one from the Materials Project"}, "ground_state": {"method": "r²SCAN+rVV10", "program": "our DFT code", "energy_above_hull_meV_per_atom": 0, "magnetic_order": "none"}, "notes_on_the_results": {"notes": ["Aligned by the mean electrostatic potential, HSE06's valence-band top lies 0.39 eV below r²SCAN+rVV10's, and its conduction-band bottom 0.19 eV above r²SCAN+rVV10's, whose gap is 1.74 eV with the supercell's settings. These values leave out spin–orbit coupling, which hardly changes the ground state's gap. Unless it is said below, a deep level stays put while those edges move, so its depth changes by that edge's shift.", "With r²SCAN+rVV10, VASP also relaxed the states that are stable or nearly so in a larger supercell, of 108 atoms whose images lie 14.0 Å apart, and corrected them likewise. That changed their energies by −0.02 eV at +1 and +0.03 eV at 0. The results include those changes, while the structures, the relaxation that follows a capture and any other state's energy are the first cell's. Counting from the valence-band top, the first cell alone gave (+1/0) at 0.30 eV.", "At a charge of +1, with one unpaired electron and 75% of the atoms' spin on seven S, it has 6 S at 2.40 to 2.43 Å, where Sn had 6 S at 2.57 Å. At a charge of 0, it has 6 S at 2.46 to 2.49 Å, where Sn had 6 S at 2.57 Å.", "At a charge of +1 the defect can capture an electron from the conduction-band bottom, which frees 1.98 eV. The atoms then move, by 1.2 amu^½ Å in mass-weighted distance, and give 0.27 eV to phonons, so the emission peaks at 1.71 eV. Of that relaxation, 0.13 eV is the correction for the cell's size, mostly for the ions' polarisation beyond it. The motion and its forces are only those within the cell. By the forces that set off that motion, the phonons' mean energy is 33 meV, and so the Huang–Rhys factor is 8.3. That makes the band 0.22 eV wide at half its height in the cold, and 0.30 eV at 300 K. The two states' parabolas cross 2.7 eV up, which is the classical barrier to capture without light. Any error in HSE06's gap passes into these energies. Stiff modes rule the phonons' mean energy, so the Huang–Rhys factor is a lower bound. In our tests in GaN, this method's emission peaks were 0.15 to 0.9 eV too low.", "No run was made at a negative charge, since the search stops where PBEsol shows no level of the defect's own for more electrons, so such a state isn't ruled out.", "At a charge of +2, where it isn't stable, the last carriers may be the band's own, which only so small a cell holds near the defect. The level (+1/0) lies inside r²SCAN's own valence band, and would leave the gap if it moved with that edge to HSE06's. Only the nearest neighbours are listed, so longer bonds may be left out."]}, "run_times": {"this_property": ["Our DFT code, r²SCAN single point, 2 runs (3 atoms): 4 s (196 k-points) and 5 s (700 k-points) on 4 vCPUs (AMD EPYC).", "Our DFT code, r²SCAN single point with band energies, 4 runs (3 atoms): from 3 s (196 k-points, bands at 32 k-points) to 4 s (288 k-points, bands at 4 k-points) on 4 vCPUs (AMD EPYC), summing to 15 s.", "Our DFT code, HSE06 single point with band energies (3 atoms, 196 k-points, bands at 6 k-points): 25 s on 16 vCPUs (AMD EPYC).", "Our DFT code, r²SCAN DFPT Γ-point phonons, permittivity and Born charges with their ground state (3 atoms, 243 k-points, 243-point k-mesh for the density and further k-points of its own for the field's response): 14 s on 4 vCPUs (AMD EPYC).", "pydefect, finite-size charge corrections, 7 runs: 2 to 3 s each on 4 vCPUs (AMD EPYC), summing to 18 s.", "Its runs, timed or not, include those on the perfect crystal, and any on an element, but not those behind its hull of competing phases."]}}